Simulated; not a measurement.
{"formula": "MnFeCo2", "space_group": "Imm2", "property": "Bader charges", "method": {"name": "r²SCAN, with Bader's analysis of the density", "program": "our DFT code", "known_error": "In our tests on over 100 crystals, our DFT code's and VASP's mean charges of an element differed by 0.01 e in the median, and by about 0.3 e at most, in perchlorates, where our DFT code's match a calculation with all the electrons."}, "notes": ["Sites are numbered by element in the order of the structure's list, and are given only where an element's atoms differ by 0.05 e or more.", "A Bader charge is not an oxidation state: in a salt it's usually smaller, and in an alloy it also counts how the atoms share the space.", "Our own script averages the atoms' charges, and gives any maximum of the density on a bond between two like atoms of a non-metal or metalloid to those atoms.", "Electrons between the atoms, as in an electride, count as an atom's unless the density has a maximum there.", "The remaining notes are on the crystal's structure and ground state.", "r²SCAN puts the magnetic metals Cr, Fe and Co too low in energy beside many of their compounds, so one that has been made can seem unstable, most of all where that element is among its competing phases.", "r²SCAN can give a metal moments that are too large, or that the real one lacks, and can choose the wrong order."], "caution": "The crystal's structure or ground state is in some doubt; see the notes after the results.", "structure": {"cell": {"a": 2.864, "b": 4.021, "c": 8.185}, "sites": [["Mn", "2a", 0, 0, 0], ["Fe", "2b", 0, 0.5, 0.235], ["Co", "2a", 0, 0, 0.4927], ["Co", "2b", 0, 0.5, 0.7534]], "relaxed_in": "r²SCAN", "starting_structure": "a calculated one from the Alexandria database"}, "values": {"mean_charges_e": {"Mn": 0.41, "Fe": 0.16, "Co": -0.28}, "charges_of_unlike_sites_e": {"Co1": -0.31, "Co2": -0.26}, "mean_basin_volumes_Å3": {"Mn": 11.1, "Fe": 11.6, "Co": 12.2}}, "ground_state": {"method": "r²SCAN", "program": "our DFT code", "energy_above_hull_meV_per_atom": 77, "magnetic_order": "ferromagnetic"}, "notes_on_the_results": {"notes": ["The remaining notes are on the crystal's structure and ground state.", "The crystal's relaxation began in space group I-4m2 with 4 atoms in the primitive cell, and didn't keep that symmetry.", "Another structure of this formula, one from Alexandria in space group P4/mmm, lies 62 meV per atom below the crystal."]}, "run_times": {"this_property": ["Our DFT code, r²SCAN single point with Bader charges (8 atoms, 936 k-points, spin-polarised): 73 s on 16 vCPUs (AMD EPYC)."]}}